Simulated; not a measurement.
{"formula": "CsCr2Cl6", "space_group": "P-31m", "property": "effective masses", "method": {"name": "r²SCAN+U+rVV10 without spin–orbit coupling or phonons, as the bare bands' conductivity masses, averaged over each edge's carriers at 300 K", "program": "The DFT code and BoltzTraP2 26.3.1"}, "notes": ["A carrier's mass is the harmonic mean over directions.", "The distance to the next band is the least at one k-point, among the states within 0.1 eV of the edge.", "The masses are averaged over magnetic domains.", "A density-of-states mass is that of one band with both spins which would hold as many carriers.", "The moments are held in their order, which a real crystal may have lost at 300 K. Another order, even of nearly the same energy, can halve or double a heavy mass.", "These masses can depend strongly on the U, and with the same U two codes differed by a quarter in one of our tests. Real carriers in such a crystal may hop as small polarons, which are left out.", "Coordinates of k are in the reciprocal axes of the conventional cell.", "The remaining notes are on the crystal's structure and ground state.", "In our tests on five chlorides and bromides, the gap in r²SCAN with a U was up to 1.5 eV too narrow.", "r²SCAN+U+rVV10 can choose the wrong magnetic order, or give one to a crystal that really has none."], "caution": "Some of these results are doubtful; see the notes after them.", "structure": {"cell": {"a": 6.302, "c": 7.761}, "sites": [["Cs", "1a", 0, 0, 0], ["Cr", "2d", "1/3", "2/3", 0.5], ["Cl", "6k", 0.368, 0, 0.3235]], "relaxed_in": "r²SCAN+U+rVV10 (U = 1 eV on Cr)", "starting_structure": "a calculated one from the Alexandria database"}, "values": {"electron_mass_mₑ": 12, "electron_masses_by_direction_mₑ": {"in the ab plane": 9.2, "along c": 42}, "electron_density_of_states_mass_mₑ": 11, "effective_density_of_conduction_states_at_300_K_per_cm3": 9.6e+20, "conduction_bottom_at": "near k = (0.41, −0.19, 0.5)", "distance_to_the_next_conduction_band_of_its_spin_eV": 0.49, "distance_to_the_conduction_bottom_of_the_other_spin_eV": 2.15, "hole_mass_mₑ": 14, "hole_masses_by_direction_mₑ": {"in the ab plane": 16, "along c": 11}, "hole_density_of_states_mass_mₑ": 9.4, "effective_density_of_valence_states_at_300_K_per_cm3": 7.2e+20, "valence_top_at": "L", "distance_to_the_next_valence_band_of_its_spin_eV": 1.77, "distance_to_the_valence_top_of_the_other_spin_eV": 2.84}, "ground_state": {"method": "r²SCAN+U+rVV10", "program": "dft", "energy_above_hull_meV_per_atom": 62, "magnetic_order": "ferromagnetic", "kind_of_order_is_decided_in_this_method": false}, "notes_on_the_results": {"notes": ["The conduction band comes within 0.02 eV of its bottom at L too.", "The gap of these bands, 0.16 eV, is well under HSE06's, 0.55, but HSE06 can overstate the gaps of such compounds, so either may be the nearer.", "The real crystal may be a metal, without these band edges.", "The remaining notes are on the crystal's structure and ground state.", "The magnetic order is undecided, since the lowest states are too close to rank with confidence.", "In its magnetic order, a distortion strains the crystal by up to 1.4% and shifts atoms by up to 0.08 Å, which is averaged out in the structure that is given."], "on_the_method": {"known_error": "We have no test on magnets or on bands as narrow as its electrons' and holes', whose masses depend strongly on the functional and the U, and whose real carriers often hop as small polarons."}}, "run_times": {"this_property": ["r²SCAN+U+rVV10 single point with band energies, 5 runs (9 atoms, 144 k-points, spin-polarised): from 12 s (bands at 1 k-point) to 28 s (bands at 320 k-points) on 16 vCPUs, summing to 1.8 min.", "BoltzTraP2, band interpolation and Boltzmann transport (9 atoms, 2 bands, 322 irreducible k-points): 4 s on 4 vCPUs (AMD EPYC).", "Together these used 28 vCPU-minutes."]}}